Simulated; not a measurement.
{"formula": "Zn4SeS3", "space_group": "P-43m", "property": "vacancy", "of": {"defect": "S vacancy", "charge": 0}, "method": {"name": "r²SCAN supercell, relaxed in a fixed cell", "program": "dft", "known_error": "In 25 pure metals the vacancy's energy was 0.3 eV from the measured one on average and up to 1.1 eV off, and five vacancies other than O's in compounds with a gap were 0.2 to 1.1 eV too low; no alloy or metallic compound was checked, and of magnetic compounds only two oxides, whose O vacancies were 0.3 and 0.9 eV too high."}, "notes": ["It is in a supercell of 64 atoms that repeats every 10.9 Å.", "In the compound the chemical potential of S is at most its element's, and wherever it is lower, the vacancy costs less by as much.", "Only the neutral defect was calculated, though in a crystal with a gap a charged one may cost less.", "The remaining notes are on the crystal's structure and ground state.", "The gap in r²SCAN is typically 20 to 30% too narrow, by our tests."], "structure": {"cell": {"a": 5.459}, "sites": [["Zn", "4e", 0.2563, 0.2563, 0.2563], ["Se", "1a", 0, 0, 0], ["S", "3c", 0, 0.5, 0.5]], "relaxed_in": "r²SCAN", "starting_structure": "an ordered model of a disordered alloy, made by putting other elements into a structure from the Materials Project or the Crystallography Open Database and relaxing it with the learned potential PET-OMat"}, "values": {"formation_energy_with_its_atom_put_in_its_element_eV": 4.08, "the_same_with_no_atom_moved_eV": 4.58, "element_as": "orthorhombic S₈ (space group Fddd)", "change_of_net_moment_muB": 0.0}, "ground_state": {"method": "r²SCAN", "program": "dft", "energy_above_hull_meV_per_atom": 8, "magnetic_order": "none"}, "notes_on_the_results": {"notes": ["Relaxing moves the nearest atoms: 4 Zn by between 0.53 Å inwards and 0.48 Å outwards. The distances that shorten by 0.4 Å or more, to under 3.6 Å, are 1 Zn–Zn from 3.76 to 2.76 Å and 2 Zn–Zn from 3.86 to 3.08 Å.", "The crystal's gap in r²SCAN is 2.40 eV, and the vacancy leaves no level deep in it, and no free electrons or holes. Its filled levels lie in the valence band or near it, so any electrons that it frees lie that low, which doesn't rule out a deep donor.", "A learned potential (PET-OMat) gave DFT its first guess. It also pushed the atoms around this vacancy to look for other minima, and the lowest that it reached in that way led DFT to the form that counts. Such a search can miss a still lower one. Also relaxed: the same site from its first guess, 0.11 eV higher (its largest move is Zn's 0.31 Å and its shortest new contact is Zn–Zn at 3.24 Å)."]}, "run_times": {"this_property": ["The learned potential PET-OMat, relaxations of a supercell with a vacancy (63 atoms, 1 defect position): 40 s on 16 vCPUs (AMD EPYC).", "r²SCAN relaxation in a fixed cell, 4 runs (4 k-points): from 19 s (63 atoms, 4 steps) to 30 s (64 atoms, 5 steps) on 16 vCPUs (AMD EPYC), summing to 97 s.", "r²SCAN single point, 4 runs (63 atoms): from 23 s (4 k-points, spin-polarised) to 58 s (3×3×3 k-mesh) on 16 vCPUs (AMD EPYC), summing to 2.5 min.", "r²SCAN single point, 7 runs: from 10 s (8 atoms, 6×6×6 k-mesh) to 1.8 min (63 atoms, 4 k-points, spin-polarised) on 4 vCPUs, summing to 7.1 min.", "Together these used 1.8 vCPU-hours.", "Its runs, timed or not, include those on the perfect crystal, but not any shared ones behind its element's energy."]}}